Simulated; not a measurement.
{"material": "amorphous SiO₂/largely crystalline HfO₂ with an oxide layer of 75% Nb and 25% Be", "family": "dipole layers between amorphous silica and largely crystalline hafnia", "design": {"dopant": "Nb", "codopant": "Be", "share": 25}, "added_cations_1e14_per_cm2": {"Be": 1.81, "Nb": 5.44}, "method": "Learned potentials made this structure. NEP89 quenched the two films, and PET-MAD relaxed them, and then, with every mass set to 25 u, melted the middle of the stack at 5000 K, held it at 3200 K for 4.5 ps, cooled it to 1400 K in 9 ps and then to 100 K, and relaxed it. r²SCAN at 500 eV (PAW, Γ point, dipole correction) then relaxed it for up to 12 steps, towards 0.12 eV/Å. Atoms tagged 0 stayed where the potentials put them, and those tagged 2 moved as one body. The undoped stacks' and crystalline oxides' values were calculated beforehand in the DFT code, with the same PAW files. A threshold shift is the vacuum step of a blank, which is the same stack with a layer of HfO₂, less this stack's.", "check_against_measurements": "This method missed its check: for six elements, differences between mean shifts were 0.32 V off, where 0.25 was allowed and predicting no change gives 0.44. That supports a large change's direction, and not its size. The other quantities are unchecked. No measured shift was compared for Be. No measured shift was compared for Nb.", "limits": "There is no silicon channel, gate metal or fixed charge, and the layer was put at the interface by hand. The potentials have no explicit long-range electrostatics. PET-MAD's energies favour large dipoles more than r²SCAN's do, so it probably exaggerates differences between layers. The slab's free faces can set its gap. The melt's height is fixed by an assumed volume for each oxide, which the added thickness mostly repeats.", "note": "This is one small glass. Its step scatters from glass to glass by 0.6 to 1.2 V, depending on the layer, so only the mean of many is a prediction. A state's shares are as the DFT code divides it among the atoms, and another division would give other shares.", "zero_of_the_shifts": "The blank only adds HfO₂ to HfO₂, which should shift nothing, yet its vacuum step lies 0.26 ± 0.05 V from that of the stack with no layer, for an unknown cause. So the zero of these shifts is unsure by about that much, and those from the blank were mostly more negative than the measured ones. This layer's mean shift is negative from the blank and positive from the stack with no layer, so the calculation doesn't show which way it moves a threshold.", "threshold_shift_of_all_cells_V": {"mean": -0.161, "standard_error": 0.064, "cells": 128, "mean_from_the_stack_with_no_layer": 0.104}, "r2SCAN": {"vacuum_step_hafnia_less_silica_eV": -1.176, "slab_gap_eV": 3.185, "highest_filled_state_shares": {"O": 0.95, "Si": 0.0, "Hf": 0.05, "Be": 0.0, "Nb": 0.0}, "lowest_empty_state_shares": {"O": 0.33, "Si": 0.01, "Hf": 0.04, "Be": 0.0, "Nb": 0.62}, "threshold_shift_V": -0.383, "largest_force_left_eV_per_angstrom": 0.115, "dopants": {"Be": {"effective_coordination_number": 3.24, "oxygen_bond_angstrom": 1.587, "share_of_its_oxygens_on_Si": 0.17, "share_of_its_oxygens_on_Hf": 0.67}, "Nb": {"effective_coordination_number": 5.1, "oxygen_bond_angstrom": 1.945, "share_of_its_oxygens_on_Si": 0.14, "share_of_its_oxygens_on_Hf": 0.75}}, "Si_O_Si_bridges": 41, "oxygens_on_one_Si": 14, "O_O_bonds": 0}, "structure_from_the_learned_potentials": {"cell_angstrom": [10.5, 10.5, 29.0], "elements": "O O Si O O O O Si Si O O Si O O O Si O O Si Si Si O O Si O O O Si O O Si Si O O O O O Si Si O O O Si Si O O Si O O Si O O O O O O O O O Si O Si Si O O O O Si Si O O Si O Hf O Hf O Hf Hf O O Hf Hf O O O O Hf O O O O O O O Hf O Hf O Hf O Hf O O Hf O O Hf O O O Hf O Hf O O O O O Hf O O O Hf O O O O Hf Hf O Hf Hf Hf O O O Hf O O O O O Hf O Be O O O O O O Nb O O Nb O Nb Nb O O O O Nb O O Nb O Be", "tags": "0111010001010011100100100000110011000100101011101110101000011010111101111122111211212222112221121111121221112222222211111211121212211212222112221111111111111111111111111", "positions_angstrom": [[2.293, 9.936, 7.046], [7.712, 0.596, 9.876], [5.5, 7.984, 11.877], [3.495, 3.167, 10.614], [10.026, 10.475, 7.251], [7.386, 6.948, 15.065], [7.614, 9.796, 5.943], [3.198, 8.731, 6.452], [0.568, 2.601, 8.519], [4.394, 1.595, 12.454], [9.346, 1.275, 5.154], [4.226, 0.242, 11.579], [1.461, 1.271, 8.527], [9.196, 4.045, 5.286], [3.876, 4.277, 12.992], [6.463, 6.332, 9.639], [9.183, 6.881, 17.275], [6.15, 9.936, 8.098], [1.002, 10.329, 7.946], [7.56, 4.734, 10.995], [3.392, 6.002, 7.328], [3.493, 7.612, 7.605], [8.047, 5.957, 9.975], [0.441, 7.893, 5.652], [5.853, 1.203, 6.136], [0.282, 7.858, 7.293], [1.754, 5.787, 7.395], [6.083, 5.442, 6.594], [6.927, 7.826, 12.637], [4.988, 0.369, 10.184], [0.398, 6.431, 8.104], [9.341, 2.633, 6.075], [5.975, 5.11, 10.67], [1.971, 2.54, 12.832], [2.081, 8.043, 5.38], [0.166, 2.857, 6.977], [4.703, 9.292, 5.97], [2.945, 4.265, 9.589], [6.062, 10.117, 6.482], [10.09, 9.16, 5.07], [2.758, 5.668, 10.391], [6.029, 2.026, 8.597], [3.414, 2.904, 12.257], [9.2, 10.286, 5.846], [0.85, 9.57, 9.416], [1.451, 3.805, 9.114], [1.442, 9.529, 10.938], [9.614, 5.577, 7.508], [8.914, 1.268, 11.937], [4.742, 10.306, 16.531], [9.833, 2.273, 9.53], [6.267, 6.156, 8.037], [4.387, 6.973, 12.401], [4.55, 5.86, 6.127], [0.387, 9.632, 12.172], [10.116, 6.56, 5.14], [7.469, 5.895, 5.82], [5.995, 3.833, 6.598], [8.076, 2.392, 7.055], [6.227, 0.568, 9.238], [3.377, 9.741, 15.848], [9.087, 5.544, 5.931], [8.579, 1.842, 10.434], [3.85, 4.76, 8.298], [2.094, 8.038, 11.04], [2.662, 0.036, 11.234], [5.859, 7.71, 10.278], [1.502, 6.585, 10.784], [6.465, 2.39, 7.08], [7.713, 3.181, 10.598], [0.343, 6.563, 9.678], [7.923, 7.905, 13.883], [9.808, 4.505, 20.271], [6.344, 8.495, 18.152], [4.661, 0.507, 21.92], [8.153, 1.769, 23.499], [1.126, 2.651, 15.585], [1.101, 5.345, 19.768], [6.848, 2.444, 16.501], [6.399, 2.92, 23.928], [4.608, 4.708, 18.137], [0.892, 1.126, 19.474], [9.899, 4.355, 22.397], [6.556, 1.938, 19.788], [4.66, 5.757, 21.915], [9.906, 0.478, 23.873], [1.149, 0.512, 21.916], [4.655, 7.016, 23.496], [2.899, 1.637, 19.599], [5.12, 7.52, 19.525], [9.908, 8.17, 23.926], [8.156, 8.485, 22.113], [4.658, 8.484, 22.108], [7.985, 4.007, 17.741], [1.78, 7.898, 14.17], [4.654, 1.769, 23.499], [1.128, 4.105, 18.17], [4.623, 5.529, 19.858], [6.509, 6.604, 17.478], [4.873, 5.644, 16.468], [3.176, 9.712, 20.313], [1.15, 1.77, 23.498], [0.006, 0.535, 14.779], [1.15, 3.236, 22.106], [1.152, 7.02, 23.493], [8.295, 9.033, 18.337], [1.354, 4.79, 14.34], [2.992, 5.993, 13.322], [6.409, 0.479, 23.871], [4.653, 3.231, 22.104], [2.902, 5.727, 23.858], [9.906, 9.607, 22.4], [8.148, 5.762, 21.916], [2.901, 4.35, 22.394], [8.15, 3.236, 22.108], [1.144, 5.76, 21.913], [5.172, 1.365, 16.374], [3.703, 6.624, 15.072], [7.817, 1.191, 17.668], [0.044, 9.022, 14.046], [1.019, 5.963, 12.197], [2.903, 8.167, 23.924], [2.898, 4.457, 20.342], [4.689, 0.893, 19.883], [0.138, 7.12, 19.283], [6.404, 5.727, 23.872], [2.674, 6.801, 19.786], [6.403, 8.169, 23.93], [9.959, 5.268, 13.443], [6.408, 9.602, 22.402], [8.161, 0.512, 21.918], [8.135, 0.377, 19.466], [8.067, 3.529, 19.67], [6.402, 4.354, 22.399], [9.487, 1.951, 19.784], [9.9, 2.921, 23.926], [2.903, 0.478, 23.866], [8.155, 7.017, 23.5], [2.902, 2.919, 23.924], [10.065, 3.1, 13.549], [6.424, 9.828, 20.067], [1.155, 8.487, 22.102], [9.899, 5.728, 23.868], [2.906, 9.603, 22.399], [3.4, 4.176, 16.086], [0.693, 1.274, 16.119], [6.419, 4.589, 20.285], [1.582, 6.314, 16.65], [8.493, 9.417, 14.149], [6.013, 9.314, 16.365], [10.187, 9.907, 19.697], [0.328, 8.653, 16.139], [9.199, 1.509, 13.757], [7.757, 1.981, 14.793], [9.333, 4.966, 15.328], [8.038, 5.693, 16.457], [4.591, 10.066, 18.222], [1.655, 4.377, 16.368], [3.322, 8.332, 19.052], [9.458, 7.268, 13.567], [1.781, 8.751, 18.006], [0.721, 0.916, 17.587], [8.32, 4.927, 12.398], [2.363, 7.979, 16.028], [4.95, 9.467, 12.257], [6.381, 4.438, 15.857], [10.2, 8.396, 18.088], [3.951, 7.557, 17.288], [1.224, 3.119, 14.009]]}, "structure_after_r2SCAN": {"cell_angstrom": [10.5, 10.5, 29.0], "elements": "O O Si O O O O Si Si O O Si O O O Si O O Si Si Si O O Si O O O Si O O Si Si O O O O O Si Si O O O Si Si O O Si O O Si O O O O O O O O O Si O Si Si O O O O Si Si O O Si O Hf O Hf O Hf Hf O O Hf Hf O O O O Hf O O O O O O O Hf O Hf O Hf O Hf O O Hf O O Hf O O O Hf O Hf O O O O O Hf O O O Hf O O O O Hf Hf O Hf Hf Hf O O O Hf O O O O O Hf O Be O O O O O O Nb O O Nb O Nb Nb O O O O Nb O O Nb O Be", "tags": "0111010001010011100100100000110011000100101011101110101000011010111101111122111211212222112221121111121221112222222211111211121212211212222112221111111111111111111111111", "positions_angstrom": [[2.293, 9.936, 7.046], [7.769, 0.592, 9.831], [5.59, 7.964, 11.883], [3.547, 3.142, 10.597], [10.026, 10.475, 7.251], [7.55, 6.93, 15.088], [7.614, 9.796, 5.943], [3.198, 8.731, 6.452], [0.568, 2.601, 8.519], [4.451, 1.567, 12.46], [9.346, 1.275, 5.154], [4.292, 0.209, 11.592], [1.461, 1.271, 8.527], [9.196, 4.045, 5.286], [3.961, 4.243, 12.981], [6.519, 6.311, 9.637], [9.356, 6.849, 17.312], [6.15, 9.936, 8.098], [1.002, 10.329, 7.946], [7.613, 4.71, 10.993], [3.392, 6.002, 7.328], [3.493, 7.612, 7.605], [8.1, 5.902, 9.936], [0.441, 7.893, 5.652], [5.853, 1.203, 6.136], [0.282, 7.858, 7.293], [1.754, 5.787, 7.395], [6.083, 5.442, 6.594], [7.006, 7.799, 12.669], [5.067, 0.348, 10.212], [0.398, 6.431, 8.104], [9.341, 2.633, 6.075], [6.029, 5.108, 10.687], [2.032, 2.53, 12.802], [2.081, 8.043, 5.38], [0.166, 2.857, 6.977], [4.703, 9.292, 5.97], [2.967, 4.239, 9.588], [6.062, 10.117, 6.482], [10.09, 9.16, 5.07], [2.796, 5.64, 10.393], [6.029, 2.026, 8.597], [3.482, 2.879, 12.24], [9.2, 10.286, 5.846], [0.871, 9.573, 9.419], [1.47, 3.792, 9.12], [1.5, 9.515, 10.927], [9.614, 5.577, 7.508], [8.98, 1.242, 11.932], [4.899, 10.284, 16.544], [9.846, 2.302, 9.542], [6.267, 6.156, 8.037], [4.464, 6.944, 12.358], [4.55, 5.86, 6.127], [0.475, 9.619, 12.186], [10.116, 6.56, 5.14], [7.469, 5.895, 5.82], [5.995, 3.833, 6.598], [8.076, 2.392, 7.055], [6.267, 0.569, 9.232], [3.544, 9.705, 15.848], [9.087, 5.544, 5.931], [8.608, 1.827, 10.446], [3.85, 4.76, 8.298], [2.141, 8.02, 11.0], [2.736, 0.005, 11.211], [5.967, 7.705, 10.286], [1.547, 6.564, 10.778], [6.465, 2.39, 7.08], [7.715, 3.146, 10.628], [0.374, 6.537, 9.682], [8.042, 7.889, 13.886], [9.998, 4.457, 20.274], [6.53, 8.484, 18.142], [4.846, 0.446, 21.923], [8.338, 1.708, 23.502], [1.302, 2.602, 15.582], [1.292, 5.298, 19.776], [6.991, 2.433, 16.521], [6.584, 2.859, 23.931], [4.816, 4.686, 18.12], [1.068, 1.063, 19.474], [10.084, 4.293, 22.4], [6.746, 1.883, 19.832], [4.845, 5.696, 21.918], [10.091, 0.417, 23.876], [1.334, 0.451, 21.919], [4.84, 6.955, 23.5], [3.078, 1.575, 19.603], [5.306, 7.471, 19.512], [10.093, 8.108, 23.929], [8.341, 8.424, 22.116], [4.842, 8.422, 22.111], [8.147, 3.984, 17.756], [1.912, 7.862, 14.154], [4.838, 1.708, 23.502], [1.308, 4.087, 18.161], [4.812, 5.484, 19.854], [6.684, 6.602, 17.466], [5.043, 5.637, 16.455], [3.352, 9.646, 20.316], [1.335, 1.708, 23.501], [0.138, 0.507, 14.779], [1.334, 3.175, 22.11], [1.337, 6.959, 23.496], [8.479, 9.03, 18.324], [1.461, 4.747, 14.331], [3.094, 5.967, 13.316], [6.594, 0.418, 23.874], [4.837, 3.17, 22.108], [3.087, 5.666, 23.862], [10.09, 9.545, 22.403], [8.333, 5.701, 21.919], [3.086, 4.289, 22.397], [8.335, 3.174, 22.112], [1.329, 5.699, 21.916], [5.31, 1.354, 16.418], [3.875, 6.623, 15.035], [7.962, 1.195, 17.693], [0.175, 8.976, 14.056], [1.093, 5.952, 12.202], [3.088, 8.106, 23.928], [3.087, 4.407, 20.342], [4.87, 0.841, 19.893], [0.346, 7.092, 19.29], [6.588, 5.666, 23.875], [2.866, 6.74, 19.776], [6.588, 8.108, 23.933], [10.055, 5.225, 13.432], [6.593, 9.541, 22.405], [8.346, 0.45, 21.921], [8.309, 0.343, 19.477], [8.255, 3.489, 19.685], [6.586, 4.293, 22.402], [9.679, 1.897, 19.788], [10.085, 2.86, 23.929], [3.088, 0.416, 23.87], [8.339, 6.956, 23.504], [3.087, 2.857, 23.927], [10.152, 3.044, 13.589], [6.593, 9.78, 20.06], [1.34, 8.425, 22.106], [10.084, 5.667, 23.872], [3.091, 9.541, 22.402], [3.56, 4.187, 16.061], [0.844, 1.231, 16.11], [6.598, 4.532, 20.289], [1.752, 6.282, 16.608], [8.614, 9.401, 14.142], [6.186, 9.314, 16.362], [10.372, 9.848, 19.714], [0.488, 8.63, 16.133], [9.295, 1.439, 13.757], [7.883, 1.93, 14.818], [9.489, 4.965, 15.334], [8.203, 5.665, 16.483], [4.752, 10.012, 18.224], [1.814, 4.338, 16.355], [3.511, 8.277, 19.045], [9.571, 7.243, 13.553], [1.966, 8.69, 17.991], [0.88, 0.862, 17.582], [8.416, 4.913, 12.374], [2.533, 7.943, 16.009], [5.019, 9.438, 12.273], [6.558, 4.43, 15.859], [10.383, 8.358, 18.095], [4.126, 7.514, 17.275], [1.315, 3.084, 14.012]]}, "run_times": ["melt and quench of 2 cells with the learned potential PET-MAD, 64 runs (169 atoms): 3,645 to 6,798 s each on 4 vCPUs (AMD EPYC).", "r²SCAN relaxation, 128 runs (169 atoms): 113 to 1,267 s each on 16 vCPUs (AMD EPYC, Intel Xeon).", "HSE06 single point, 4 runs (169 atoms): 490 to 841 s each on 16 vCPUs (AMD EPYC, Intel Xeon)."]}